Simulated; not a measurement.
{"formula": "K6CdO4", "space_group": "P6_3mc", "property": "electric field gradients and quadrupole couplings", "method": {"name": "r²SCAN", "program": "dft", "known_error": "In our tests on 74 crystals, 83 quadrupole couplings of various elements lay typically 10% from the measured ones, and within 25% four times in five, though small ones can be far off."}, "notes": ["The gradients are for atoms at rest. Vzz is the tensor's principal value of largest size. A coupling is the size of eQVzz/h, for the isotope's tabulated quadrupole moment Q (Stone, IAEA, INDC(NDS)-0833, 2021). A site's number counts its element's sites in the structure's order.", "The remaining notes are on the crystal's structure and ground state.", "The gap of an oxide of Zn, Cd, In or tetravalent Sn in r²SCAN is often half the real one."], "structure": {"cell": {"a": 8.659, "c": 6.617}, "sites": [["K", "6c", 0.1439, 0.8561, 0], ["K", "6c", 0.4634, 0.5366, 0.3311], ["Cd", "2b", "1/3", "2/3", 0.7214], ["O", "2b", "1/3", "2/3", 0.0544], ["O", "6c", 0.192, 0.808, 0.61]], "relaxed_in": "r²SCAN", "starting_structure": "a calculated one from the Materials Project"}, "values": {"sites": {"K1": {"Vzz_1e21_V_per_m2": 3.41, "asymmetry": 0.54, "Vzz_axis": "at 75° to its shortest bond (to O)", "isotope": "39K", "quadrupole_coupling_size_MHz": 4.97, "highest_NQR_line_MHz": 2.6}, "K2": {"Vzz_1e21_V_per_m2": -1.77, "asymmetry": 0.26, "Vzz_axis": "at 72° to its shortest bond (to O)", "isotope": "39K", "quadrupole_coupling_size_MHz": 2.59, "highest_NQR_line_MHz": 1.31}, "Cd": {"Vzz_1e21_V_per_m2": -1.25, "asymmetry": 0.0}, "O1": {"Vzz_1e21_V_per_m2": 4.42, "asymmetry": 0.0, "isotope": "17O", "quadrupole_coupling_size_MHz": 2.74, "highest_NQR_line_MHz": 0.821}, "O2": {"Vzz_1e21_V_per_m2": 5.67, "asymmetry": 0.05, "isotope": "17O", "quadrupole_coupling_size_MHz": 3.51, "highest_NQR_line_MHz": 1.05}}}, "ground_state": {"method": "r²SCAN", "program": "dft", "energy_above_hull_meV_per_atom": 0, "magnetic_order": "none"}, "run_times": {"this_property": ["r²SCAN single point with electric field gradients (22 atoms, 150 k-points): 32 s on 4 vCPUs (AMD EPYC)."]}}